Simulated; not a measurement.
{"formula": "C10H6Br4Cl2HgN2", "space_group": "P-4b2", "property": "band gap under pressure", "method": {"name": "r²SCAN+rVV10, from cells of slightly less and more volume with the shape and atoms relaxed, at 0 K", "program": "dft", "known_error": "In our tests of r²SCAN on nine mostly stiff crystals without moments, the gap's dE/d ln V was on average 1.0 eV from the measured one and its dE/dP 7 meV per GPa, though a soft crystal's error per GPa can be many times that."}, "notes": ["Its molecules, chains or layers are only weakly bound to one another, so the modulus, and any slope per GPa, is rough.", "The slopes leave out spin–orbit coupling, which can change them.", "The remaining notes are on the crystal's structure and ground state.", "The gap in r²SCAN+rVV10 is typically 20 to 30% too narrow, by our tests."], "caution": "Some of these results are doubtful; see the notes after them.", "structure": {"cell": {"a": 13.995, "c": 3.854}, "sites": [["Hg", "2c", 0, 0.5, 0], ["C", "4g", 0.2399, 0.7399, 0], ["C", "8i", 0.0996, 0.2927, 0.1192], ["C", "8i", 0.1686, 0.2216, 0.1219], ["N", "4g", 0.3798, 0.8798, 0], ["H", "4g", 0.1852, 0.6852, 0], ["H", "8i", 0.0277, 0.281, 0.2148], ["Br", "8i", 0.099, 0.8635, 0.7072], ["Cl", "4h", 0.0947, 0.5947, 0.5]], "relaxed_in": "r²SCAN+rVV10", "starting_structure": "a measured one from the Crystallography Open Database"}, "values": {"gap_slope_with_pressure_meV_per_GPa": -50.9, "gap_slope_with_log_volume_eV": 0.83, "least_direct_gap_slope_with_log_volume_eV": 1.61, "hydrostatic_bulk_modulus_GPa": 16.2}, "ground_state": {"method": "r²SCAN+rVV10", "program": "dft", "energy_above_hull_meV_per_atom": 278, "band_gap_eV": 3.23, "band_gap_with_spin_orbit_eV": 3.17, "magnetic_order": "none"}, "notes_on_the_results": {"notes": ["With 2% less and more volume (steps of 0.02 in ln V), and the shape and atoms relaxed, the pressure changes by +0.35 and −0.30 GPa, which is a bulk modulus of 16.2 GPa. Each 1% of volume changes a by 0.33% and c by 0.35%.", "The r²SCAN+rVV10 gap changes by −19 meV when squeezed and by +14 meV when stretched, so dE/d ln V is 0.83 eV and dE/dP is −50.9 meV per GPa.", "The least direct gap changes by −33 meV when squeezed and by +31 meV when stretched, so its dE/d ln V is 1.61 eV and its dE/dP is −99.4 meV per GPa.", "A slope of under 1 eV in the volume is within the method's error, so even its sign is unsure."]}, "run_times": {"this_property": ["r²SCAN+rVV10 relaxation in a fixed cell, 5 runs (50 atoms, 48 k-points): from 31 s (2 steps) to 47 s (5 steps) on 16 vCPUs (AMD EPYC), summing to 3.0 min.", "r²SCAN+rVV10 single point with band energies, 3 runs (50 atoms, 12 k-points): from 13 s (bands at 11 k-points) to 19 s (bands at 19 k-points) on 16 vCPUs (AMD EPYC), summing to 47 s.", "Together these used 60 vCPU-minutes."]}}